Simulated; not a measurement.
{"formula": "Ba2ZrTiN4", "space_group": "P4mm", "property": "infrared spectrum", "method": {"name": "r²SCAN, from the harmonic vibrations at Γ and the Born charges", "program": "dft", "known_error": "In our tests of r²SCAN on 200 measured infrared and Raman lines of 41 crystals, half of the frequencies were within 1.6% and nine in ten within 7%, soft ones worst, but no intensity was compared with a measurement."}, "notes": ["By symmetry, the optical modes are B1, seen in Raman spectra alone; and 6A1 + 7E, seen in both Raman and infrared spectra.", "Only a few kinds of bond are examined in naming a mode's motion, so it may also stretch others.", "The lines are at their harmonic, transverse frequencies. Stability away from Γ wasn't calculated. Intensities are areas, averaged over directions and for a mole of the formula as it's written. A relative one has the largest as 100, and is null where symmetry forbids the line. Brackets give the direction of the field that is absorbed. Only the main shares of the kinetic energy are given.", "The remaining notes are on the crystal's structure and ground state.", "The gap in r²SCAN is typically 20 to 30% too narrow, by our tests."], "structure": {"cell": {"a": 4.066, "c": 8.283}, "sites": [["Ba", "1a", 0, 0, 0], ["Ba", "1b", 0.5, 0.5, 0.3191], ["Zr", "1a", 0, 0, 0.5948], ["Ti", "1b", 0.5, 0.5, 0.7635], ["N", "1a", 0, 0, 0.3531], ["N", "1b", 0.5, 0.5, 0.9816], ["N", "2c", 0.5, 0, 0.6924]], "relaxed_in": "r²SCAN", "starting_structure": "a calculated one from the Open Quantum Materials Database"}, "values": {"infrared_active_lines": 13, "strongest_line_cm-1": 357, "its_intensity_km_per_mol": 7583, "total_intensity_km_per_mol": 13653, "highest_polar_longitudinal_frequency_cm-1": 820, "lines": [{"frequency_cm-1": 79, "symmetry": "E (⊥ c)", "relative_intensity": 0, "raman_active": true, "kinetic_energy": "Ba 95%"}, {"frequency_cm-1": 98, "symmetry": "E (⊥ c)", "relative_intensity": 8, "raman_active": true, "kinetic_energy": "Ba 43%, Zr 34%, N 17%"}, {"frequency_cm-1": 114, "symmetry": "A1 (∥ c)", "relative_intensity": 2, "raman_active": true, "kinetic_energy": "Ba 78%"}, {"frequency_cm-1": 120, "symmetry": "A1 (∥ c)", "relative_intensity": 4, "raman_active": true, "kinetic_energy": "Ba 63%, N 15%, Zr 15%"}, {"frequency_cm-1": 195, "symmetry": "E (⊥ c)", "relative_intensity": 2, "raman_active": true, "kinetic_energy": "N 74%, Ti 21%"}, {"frequency_cm-1": 238, "symmetry": "E (⊥ c)", "relative_intensity": 2, "raman_active": true, "kinetic_energy": "N 67%, Zr 19%"}, {"frequency_cm-1": 267, "symmetry": "A1 (∥ c)", "relative_intensity": 0, "raman_active": true, "kinetic_energy": "Ti 44%, Zr 37%, N 19%"}, {"frequency_cm-1": 327, "symmetry": "E (⊥ c)", "relative_intensity": 13, "raman_active": true, "kinetic_energy": "N 52%, Ti 43%"}, {"frequency_cm-1": 328, "symmetry": "B1", "relative_intensity": null, "raman_active": true, "kinetic_energy": "N 100%"}, {"frequency_cm-1": 357, "symmetry": "E (⊥ c)", "relative_intensity": 100, "raman_active": true, "kinetic_energy": "N 79%, Zr 18%", "motion": "stretches Ti–N"}, {"frequency_cm-1": 513, "symmetry": "A1 (∥ c)", "relative_intensity": 4, "raman_active": true, "kinetic_energy": "N 78%"}, {"frequency_cm-1": 596, "symmetry": "E (⊥ c)", "relative_intensity": 6, "raman_active": true, "kinetic_energy": "N 98%"}, {"frequency_cm-1": 627, "symmetry": "A1 (∥ c)", "relative_intensity": 31, "raman_active": true, "kinetic_energy": "N 88%"}, {"frequency_cm-1": 779, "symmetry": "A1 (∥ c)", "relative_intensity": 7, "raman_active": true, "kinetic_energy": "N 79%, Ti 19%", "motion": "stretches Ti–N"}]}, "ground_state": {"method": "r²SCAN", "program": "dft", "energy_above_hull_meV_per_atom": 8, "magnetic_order": "none"}, "notes_on_the_results": {"notes": ["The Born charges, as means over directions and each element's atoms, are 2.85 for Ba, 4.13 for Zr, 4.17 for Ti and −3.50 for N. A line's dipole needn't follow from the mean Born charges, since their principal values run from 2.79 to 4.86 for Ti and from −5.05 to −1.63 for N."]}, "run_times": {"this_property": ["r²SCAN DFPT Γ-point phonons, permittivity and Born charges with their ground state (8 atoms, 192 k-points, further k-points of its own for the field's response): 37 s on 16 vCPUs (Intel Xeon)."]}}